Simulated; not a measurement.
{"formula": "ScVO2(SeO3)2", "space_group": "P2_1/c", "property": "large polarons", "method": {"name": "r²SCAN, by Fröhlich's model and Feynman's solution of it, from the band masses, the Born charges and the vibrations at Γ", "program": "dft", "known_error": "In our tests on six simple semiconductors and halides, the electrons' coupling lay within 20% of the value that follows from measurements in five (listed by Devreese, arXiv:cond-mat/0004497) and was half of it in CuCl (whose measured phonon we took from memory), and holes, edges of d or f bands and compounds of Pb, Bi or Po weren't tested."}, "notes": ["Spin–orbit coupling is left out. Where an edge is made of the levels of Se, other than s levels, it can change that carrier's mass severalfold, and the other values change with the mass.", "Masses are in electron masses, at the polar phonons' energy from each band edge, and α is the Fröhlich coupling. The model leaves out short-range forces, which can trap a carrier whatever its α.", "Here k is in the reciprocal vectors of the cell that is given.", "The remaining notes are on the crystal's structure and ground state.", "In our tests on thirteen oxides of pentavalent V, the gap in r²SCAN was from 13% narrower than the measured one to 30% wider, and more often wider."], "values": {"electron_frohlich_coupling": null, "electron_polaron_binding_meV": null, "electron_polaron_mass_m_e": null, "hole_frohlich_coupling": 7.35, "hole_polaron_binding_meV": null, "hole_polaron_mass_m_e": null, "mean_longitudinal_polar_phonon_meV": 62}, "structure": {"cell": {"a": 9.005, "b": 5.138, "c": 15.037, "beta": 110.46}, "sites": [["Sc", "4e", 0.1927, 0.1954, 0.1105], ["V", "4e", 0.3715, 0.6472, 0.0162], ["Se", "4e", 0.06, 0.1942, 0.3697], ["Se", "4e", 0.3939, 0.7092, 0.8045], ["O", "4e", 0.0023, 0.5219, 0.5997], ["O", "4e", 0.1072, 0.5123, 0.1645], ["O", "4e", 0.1593, 0.0801, 0.4841], ["O", "4e", 0.2959, 0.7268, 0.8839], ["O", "4e", 0.3001, 0.6107, 0.5609], ["O", "4e", 0.3193, 0.0662, 0.2475], ["O", "4e", 0.4167, 0.0972, 0.6266], ["O", "4e", 0.4403, 0.2122, 0.4597]], "relaxed_in": "r²SCAN", "starting_structure": "a measured one from the Crystallography Open Database"}, "ground_state": {"method": "r²SCAN", "program": "dft", "energy_above_hull_meV_per_atom": 0, "magnetic_order": "none"}, "notes_on_the_results": {"notes": ["ε∞ is 3.89 and ε₀ is 12.3, and 1/ε∞ − 1/ε₀, as a mean over directions, is 0.175. The longitudinal polar modes that screen most lie between 20 and 120 meV. One mean stands for them only roughly.", "Electrons, at the zone-boundary point k = (0.5, 0, 0): the conductivity mass is 26, and α uses ⟨√m⟩² = 11. Summed over the polar modes, α is 9.09, and with a mean phonon of 61 meV the length √(ħ/2mω) is 2.4 Å. The polaron is bound by 717 meV, and its mass is 2100. With the band's anisotropy, the coupling adds to the polaron's mass, to first order, as α = 10.46 would in a round band. By direction and band, the masses run from about 4.6 to 29 or more, so one mass stands for them only roughly. The polaron's binding and mass are unsure, since so strongly coupled a carrier may well trap itself and hop, which a large polaron's model doesn't describe. Many carriers would lie further from the edge than the band was followed, so the conductivity mass and the polaron's mass are rough. None of these numbers for the electrons counts as a value, since in r²SCAN another valley at a point near k = (0.48, 0.48, 0.04), or a flat stretch of the band, lies within 0.05 eV of their edge, and the model leaves that out.", "Holes, at a point near k = (0.21, 0, 0.1): the conductivity mass is 5.5, and α uses ⟨√m⟩² = 7.1. Summed over the polar modes, α is 7.35, and with a mean phonon of 61 meV the length √(ħ/2mω) is 3.0 Å. The polaron is bound by 530 meV, and its mass is 190. With the band's anisotropy, the coupling adds to the polaron's mass, to first order, as α = 10.10 would in a round band. By direction and band, the masses run from about 1.6 to 26 or more, so one mass stands for them only roughly. The polaron's binding and mass count as no value, since so strongly coupled a carrier may well trap itself and hop, which a large polaron's model doesn't describe.", "Each band within 0.12 eV of an edge is calculated out to 0.4 Å⁻¹ from it, and interpolated smoothly between the calculated directions. The conductivity mass is from the carriers' mean squared speed in those bands, by Boltzmann's weights. Their kT is set to two fifths of the phonons' energy, so that a parabolic band's current would be carried at that energy.", "For the coupling and the range of masses, a band is taken as a parabola in each direction, which understates α and the polaron's mass where it flattens further out. Where it doesn't reach the phonons' energy, the parabola is fitted where it comes nearest to that, and is rough. In the coupling, a split-off band counts by its Boltzmann factor at 300 K, or is left out if it's over 0.04 eV away and flat in some direction. A polaron's mass is the conductivity mass times the factor that Feynman's whole solution gives for the ellipsoid that best fits its band.", "The remaining notes are on the crystal's structure and ground state.", "Another structure of this formula, a measured one (COD 4336279) in space group P2_1/c too but with its atoms arranged differently, lies 7 meV per atom above the crystal."]}, "run_times": {"this_property": ["r²SCAN DFPT Γ-point phonons, permittivity and Born charges with their ground state (48 atoms, 18 k-points, further k-points of its own for the field's response): 2.5 min on 16 vCPUs (AMD EPYC).", "r²SCAN single point with band energies, 6 runs (48 atoms, 18 k-points): from 8 s (bands at 1 k-point) to 91 s (bands at 197 k-points) on 16 vCPUs (Intel Xeon), summing to 3.5 min.", "Together these used 96 vCPU-minutes."]}}